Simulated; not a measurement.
{"formula": "CuAgZn5", "space_group": "P4/mmm", "property": "electric field gradients and quadrupole couplings", "method": {"name": "r²SCAN", "program": "dft", "known_error": "In our tests on 74 crystals, 83 quadrupole couplings of various elements lay typically 10% from the measured ones, and within 25% four times in five, though small ones can be far off."}, "notes": ["The gradients are for atoms at rest. Vzz is the tensor's principal value of largest size. A coupling is the size of eQVzz/h, for the isotope's tabulated quadrupole moment Q (Stone, IAEA, INDC(NDS)-0833, 2021). A site's number counts its element's sites in the structure's order."], "caution": "Some of these results are doubtful; see the notes after them.", "values": {"sites": {"Cu": {"Vzz_1e21_V_per_m2": 2.06, "asymmetry": 0.0, "Vzz_axis": "along c", "isotope": "63Cu", "quadrupole_coupling_size_MHz": 10.9, "highest_NQR_line_MHz": 5.47}, "Ag": {"Vzz_1e21_V_per_m2": null}, "Zn1": {"Vzz_1e21_V_per_m2": -1.54, "asymmetry": 0.0, "isotope": "67Zn", "quadrupole_coupling_size_MHz": 4.56, "highest_NQR_line_MHz": 1.37}, "Zn2": {"Vzz_1e21_V_per_m2": 3.3, "asymmetry": 0.5, "isotope": "67Zn", "quadrupole_coupling_size_MHz": 9.74, "highest_NQR_line_MHz": 2.8}}}, "structure": {"cell": {"a": 4.094, "c": 6.263}, "sites": [["Cu", "1a", 0, 0, 0], ["Ag", "1b", 0, 0, 0.5], ["Zn", "1d", 0.5, 0.5, 0.5], ["Zn", "4i", 0, 0.5, 0.213]], "relaxed_in": "r²SCAN", "starting_structure": "a calculated one from the Alexandria database"}, "ground_state": {"method": "r²SCAN", "program": "dft", "energy_above_hull_meV_per_atom": 74, "magnetic_order": "none"}, "notes_on_the_results": {"notes": ["In 10²¹ V/m², Vzz comes out as −0.62 (asymmetry 0.00) at Ag. That isn't given as a value, since it changes much with the k-points.", "At Cu, a coarser mesh of k-points changes the gradient by 7%.", "By Löwdin's projections, Cu's d orbitals hold 9.82 electrons, and dxy + dx²−y² − (dxz + dyz)/2 − dz² is 0.00, with z along the axis of Vzz. These counts move charge from anions to cations, so they compare only between sites with like neighbours, and to about 0.03 electron. A positive imbalance makes Vzz more positive, but uneven p orbitals, which aren't counted, often outweigh it.", "At Zn1 and Zn2, a coarser mesh of k-points may change the gradient by up to a quarter, or by 0.04 × 10²¹ V/m² where it is small."]}, "run_times": {"this_property": ["r²SCAN single point with electric field gradients (7 atoms, 3,528 k-points): 16 s on 16 vCPUs (AMD EPYC).", "r²SCAN single point with electric field gradients (7 atoms, 1,694 k-points): 26 s on 4 vCPUs (AMD EPYC).", "r²SCAN single point (7 atoms, 810 k-points): 22 s on 4 vCPUs (AMD EPYC).", "Together these used 7.5 vCPU-minutes."]}}